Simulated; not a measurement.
{"formula": "YNi", "space_group": "Cmcm", "property": "orbital make-up of the electronic states", "method": {"name": "r²SCAN, with Löwdin's projections of the states", "program": "our DFT code", "known_error": "In our tests on 61 crystals, our DFT code and VASP agreed within 0.05 eV on a centre and 1 point on a share nine times in ten, but another choice of orbitals often changes a share by 10 to 60% of itself, and typically moves a centre by 0.1 eV, or by 0.3 for an early metal's d and 0.7 for a metal's p."}, "notes": ["Our DFT code projects the states on free atoms' orbitals, made orthogonal by Löwdin's method, and our own script averages over energy, so counts and shares are approximate.", "A shell's centre is the mean energy of the middle 80% of its filled states, over all its element's atoms, and its marks are the means around their 10% and 90% points. Its count includes its share of the bonds, so a formally empty shell has one too.", "Energies are from the Fermi level, and states are counted down to −12 eV, or −17 for Y 4d. A shell may have gaps between its marks, so its centre is a mean and needn't be a level. Weight in a distant band can pull a mark far out, and the centre too.", "Densities of states are of both spins, and are converged to about 5%, except beside narrow peaks and in dips. Those at the Fermi level are averaged over about 0.1 eV, so beside a steep edge they take in its tail.", "The rest of the states lies in shells that aren't named, such as most elements' outer s, or in no orbital, as between the atoms. Most metals' empty p shells aren't projected on, so their neighbours' counts and shares take in part of that weight.", "The d shell of Y is wide enough to take in part of the neighbours' states, so its weight in the filled states and at the Fermi level can be too high."], "structure": {"cell": {"a": 3.818, "b": 10.369, "c": 4.062}, "sites": [["Y", "4c", 0, 0.1397, 0.25], ["Ni", "4c", 0, 0.4317, 0.25]], "relaxed_in": "r²SCAN", "starting_structure": "a calculated one from the Alexandria database"}, "values": {"filled_shells": {"Y 4d": {"electrons_per_atom": 2.1, "centre_eV": -2.0, "lower_mark_eV": -3.6, "upper_mark_eV": -0.3}, "Ni 3d": {"electrons_per_atom": 8.9, "centre_eV": -1.85, "lower_mark_eV": -2.7, "upper_mark_eV": -1.0}}, "states_at_the_fermi_level_per_eV_per_atom": 0.74, "mean_states_per_eV_per_atom_in_ranges_from_the_fermi_level": {"−1.5 to 0 eV": 1.48, "−0.3 to 0 eV": 0.77, "0 to 0.3 eV": 0.67, "0 to 1.5 eV": 0.99}, "shares_at_the_fermi_level_percent": {"Y 4d": 53, "Ni 3d": 25, "the rest": 22}, "states_at_the_fermi_level_per_eV_per_atom_of_its_element": {"Y 4d": 0.79, "Ni 3d": 0.37}}, "ground_state": {"method": "r²SCAN", "program": "our DFT code", "energy_above_hull_meV_per_atom": 0, "magnetic_order": "none"}, "notes_on_the_results": {"notes": ["Within 1.5 eV of the Fermi level the density of states, per eV and atom and averaged over about 0.1 eV, is highest (3.55) at −1.45 eV. It stays above half of that from −1.68 to −1.02 eV, which reaches beyond those 1.5 eV. Within 1.5 eV of the Fermi level it is lowest (0.34) at −0.75 eV."]}, "run_times": {"this_property": ["Our DFT code, r²SCAN single point with density of states (4 atoms, 900 k-points, 5,184-point k-mesh for the density of states): 15 s on 16 vCPUs (AMD EPYC)."]}}